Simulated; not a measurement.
{"series": "P in Ge", "what_changes": "the dopant's concentration, and with it the shape of its ordered array", "about": "These values are gathered from the members' own records, and the series may have further members that aren't given here. A pair of members is compared in the methods that have both. The methods disagree on it if two put it in opposite orders, each by more than any stated margin, and it's otherwise too close to tell if one is within that margin. Signs are counted likewise. A percentage is null where the mean size is within the margin. Agreement between methods doesn't show that they're right.", "quantities": [{"quantity": "free electrons for each dopant, with holes negative", "methods_and_checks": ["Plane-wave PAW calculations in VASP 6.6.1 (our patched build) of ordered supercells with the undoped lattice, on r²SCAN's structures (with rVV10 in a layered host), with no spin–orbit coupling. Our own script unfolds their bands onto the host's."], "members": [{"member": "0.463% of the Ge sites (2.0×10²⁰ cm⁻³)", "note": "In r²SCAN and TASK the undoped host has a valley further into the gap than the edge that is followed.", "r²SCAN": 1.0, "TASK": 1.0, "LAK": 1.0}, {"member": "0.781% of the Ge sites (3.4×10²⁰ cm⁻³)", "note": "In HSE06, r²SCAN, TASK and LAK its effect on the Fermi level is uncertain. In HSE06, r²SCAN and TASK the undoped host has a valley further into the gap than the edge that is followed. In HSE06 and LAK it mixes so much with the band that its mass is rough.", "HSE06": 1.0, "r²SCAN": 1.0, "TASK": 1.0, "LAK": 1.0}, {"member": "1.56% of the Ge sites (6.8×10²⁰ cm⁻³)", "note": "In HSE06, r²SCAN and TASK the undoped host has a valley further into the gap than the edge that is followed.", "HSE06": 1.0, "r²SCAN": 1.0, "TASK": 1.0, "LAK": 1.0}, {"member": "1.85% of the Ge sites (8.1×10²⁰ cm⁻³)", "note": "In HSE06, r²SCAN, TASK and LAK its effect on the Fermi level is uncertain. In HSE06, r²SCAN and TASK the undoped host has a valley further into the gap than the edge that is followed.", "HSE06": 1.0, "r²SCAN": 1.0, "TASK": 1.0, "LAK": 1.0}, {"member": "3.12% of the Ge sites (1.4×10²¹ cm⁻³)", "note": "In HSE06, r²SCAN, TASK and LAK its effect on the Fermi level is uncertain. In HSE06, r²SCAN and TASK the undoped host has a valley further into the gap than the edge that is followed.", "HSE06": 1.0, "r²SCAN": 1.0, "TASK": 1.0, "LAK": 1.0}], "agreement": {"margin": 0.15, "all methods": {"on_each_member's_sign": {"agree": 5, "disagree": 0}, "on_each_pair's_order": {"agree": 0, "disagree": 0, "too_close_to_tell": 10}}, "TASK against r²SCAN": {"on_each_member's_sign": {"agree": 5, "disagree": 0}, "on_each_pair's_order": {"agree": 0, "disagree": 0, "too_close_to_tell": 10}, "mean_difference": 0.0, "mean_absolute_difference_as_percent_of_the_mean_size": 0.0, "mean_absolute_difference_in_changes_between_members_as_percent_of_their_mean_size": null}, "LAK against r²SCAN": {"on_each_member's_sign": {"agree": 5, "disagree": 0}, "on_each_pair's_order": {"agree": 0, "disagree": 0, "too_close_to_tell": 10}, "mean_difference": 0.0, "mean_absolute_difference_as_percent_of_the_mean_size": 0.0, "mean_absolute_difference_in_changes_between_members_as_percent_of_their_mean_size": null}, "HSE06 against r²SCAN": {"on_each_member's_sign": {"agree": 4, "disagree": 0}, "on_each_pair's_order": {"agree": 0, "disagree": 0, "too_close_to_tell": 6}, "mean_difference": 0.0, "mean_absolute_difference_as_percent_of_the_mean_size": 0.0, "mean_absolute_difference_in_changes_between_members_as_percent_of_their_mean_size": null}}}, {"quantity": "the change in the gap between the host's band edges, at the undoped lattice, in eV", "methods_and_checks": ["Plane-wave PAW calculations in VASP 6.6.1 (our patched build) of ordered supercells with the undoped lattice, on r²SCAN's structures (with rVV10 in a layered host), with no spin–orbit coupling. Our own script unfolds their bands onto the host's. None of these functionals has the carriers' dynamical screening, which narrows a real doped crystal's gap, and only the hybrid has part of their exchange. The gap's narrowing by carriers missed our check: for Si in β-Ga₂O₃ and Zn in GaAs, HSE06 gave only about 12% of that inferred from measurements, and the meta-GGAs about 5%. It missed our check on the differences between one host's dopants. The array's shape matters. For 147 dopants in two shapes of cell, scaled to one concentration, r²SCAN's change of gap differed by a median of 0.012 eV (28% of it), and for one in ten by over 0.04 eV, or more than its own size. The edges are the host's own, at Γ and at L, and each is the mean of any states that the dopant splits, at one k-point of the cell. Its own states, a split-off one or another valley may lie further into the gap."], "members": [{"member": "0.463% of the Ge sites (2.0×10²⁰ cm⁻³)", "note": "In r²SCAN and TASK the undoped host has a valley further into the gap than the edge that is followed.", "r²SCAN": -0.015, "TASK": -0.019, "LAK": -0.019}, {"member": "0.781% of the Ge sites (3.4×10²⁰ cm⁻³)", "note": "In HSE06, r²SCAN, TASK and LAK its effect on the Fermi level is uncertain. In HSE06, r²SCAN and TASK the undoped host has a valley further into the gap than the edge that is followed. In HSE06 and LAK it mixes so much with the band that its mass is rough.", "HSE06": -0.037, "r²SCAN": -0.026, "TASK": -0.031, "LAK": -0.029}, {"member": "1.56% of the Ge sites (6.8×10²⁰ cm⁻³)", "note": "In HSE06, r²SCAN and TASK the undoped host has a valley further into the gap than the edge that is followed.", "HSE06": -0.046, "r²SCAN": -0.026, "TASK": -0.034, "LAK": -0.031}, {"member": "1.85% of the Ge sites (8.1×10²⁰ cm⁻³)", "note": "In HSE06, r²SCAN, TASK and LAK its effect on the Fermi level is uncertain. In HSE06, r²SCAN and TASK the undoped host has a valley further into the gap than the edge that is followed.", "HSE06": -0.101, "r²SCAN": -0.067, "TASK": -0.081, "LAK": -0.079}, {"member": "3.12% of the Ge sites (1.4×10²¹ cm⁻³)", "note": "In HSE06, r²SCAN, TASK and LAK its effect on the Fermi level is uncertain. In HSE06, r²SCAN and TASK the undoped host has a valley further into the gap than the edge that is followed.", "HSE06": -0.048, "r²SCAN": -0.034, "TASK": -0.047, "LAK": -0.043}], "agreement": {"margin": 0.01, "all methods": {"on_each_member's_sign": {"agree": 5, "disagree": 0}, "on_each_pair's_order": {"agree": 6, "disagree": 0, "too_close_to_tell": 4}}, "TASK against r²SCAN": {"on_each_member's_sign": {"agree": 5, "disagree": 0}, "on_each_pair's_order": {"agree": 7, "disagree": 0, "too_close_to_tell": 3}, "mean_difference": -0.0088, "mean_absolute_difference_as_percent_of_the_mean_size": 26.2, "mean_absolute_difference_in_changes_between_members_as_percent_of_their_mean_size": 25.0}, "LAK against r²SCAN": {"on_each_member's_sign": {"agree": 5, "disagree": 0}, "on_each_pair's_order": {"agree": 6, "disagree": 0, "too_close_to_tell": 4}, "mean_difference": -0.0066, "mean_absolute_difference_as_percent_of_the_mean_size": 19.6, "mean_absolute_difference_in_changes_between_members_as_percent_of_their_mean_size": 20.5}, "HSE06 against r²SCAN": {"on_each_member's_sign": {"agree": 4, "disagree": 0}, "on_each_pair's_order": {"agree": 3, "disagree": 0, "too_close_to_tell": 3}, "mean_difference": -0.0198, "mean_absolute_difference_as_percent_of_the_mean_size": 51.6, "mean_absolute_difference_in_changes_between_members_as_percent_of_their_mean_size": 57.3}}}, {"quantity": "the Fermi level's depth into the conduction band, in eV", "methods_and_checks": ["Plane-wave PAW calculations in VASP 6.6.1 (our patched build) of ordered supercells with the undoped lattice, on r²SCAN's structures (with rVV10 in a layered host), with no spin–orbit coupling. Our own script unfolds their bands onto the host's. The rise of the absorption edge, or of the Fermi level over the valence edge, missed our check: for 10 donors in oxides and GaN, HSE06's was always above the measured one, by a median of 0.24 eV, or 82%, and the meta-GGAs' by 0.23 to 0.29 eV. It had the right order in 39 of the 41 pairs of one lab's samples that differ by over 0.05 eV. Between two shapes of cell, for 120 donors and acceptors in r²SCAN, the dopant's effect on the Fermi level differed by a median of 0.006 eV (2% of its depth), and for one in ten by over 0.04 eV (9%). Its effect on the mass differed by under 4% of the mass for nine in ten."], "members": [{"member": "0.463% of the Ge sites (2.0×10²⁰ cm⁻³)", "note": "In r²SCAN and TASK the undoped host has a valley further into the gap than the edge that is followed.", "r²SCAN": 0.202, "TASK": 0.19, "LAK": 0.183}, {"member": "0.781% of the Ge sites (3.4×10²⁰ cm⁻³)", "note": "In HSE06, r²SCAN, TASK and LAK its effect on the Fermi level is uncertain. In HSE06, r²SCAN and TASK the undoped host has a valley further into the gap than the edge that is followed. In HSE06 and LAK it mixes so much with the band that its mass is rough.", "HSE06": 0.271, "r²SCAN": 0.294, "TASK": 0.279, "LAK": 0.245}, {"member": "1.56% of the Ge sites (6.8×10²⁰ cm⁻³)", "note": "In HSE06, r²SCAN and TASK the undoped host has a valley further into the gap than the edge that is followed.", "HSE06": 0.375, "r²SCAN": 0.38, "TASK": 0.385, "LAK": 0.341}, {"member": "1.85% of the Ge sites (8.1×10²⁰ cm⁻³)", "note": "In HSE06, r²SCAN, TASK and LAK its effect on the Fermi level is uncertain. In HSE06, r²SCAN and TASK the undoped host has a valley further into the gap than the edge that is followed.", "HSE06": 0.473, "r²SCAN": 0.46, "TASK": 0.464, "LAK": 0.429}, {"member": "3.12% of the Ge sites (1.4×10²¹ cm⁻³)", "note": "In HSE06, r²SCAN, TASK and LAK its effect on the Fermi level is uncertain. In HSE06, r²SCAN and TASK the undoped host has a valley further into the gap than the edge that is followed.", "HSE06": 0.518, "r²SCAN": 0.527, "TASK": 0.549, "LAK": 0.485}], "agreement": {"margin": 0.03, "all methods": {"on_each_member's_sign": {"agree": 5, "disagree": 0}, "on_each_pair's_order": {"agree": 10, "disagree": 0}}, "TASK against r²SCAN": {"on_each_member's_sign": {"agree": 5, "disagree": 0}, "on_each_pair's_order": {"agree": 10, "disagree": 0}, "mean_difference": 0.0008, "mean_absolute_difference_as_percent_of_the_mean_size": 3.1, "mean_absolute_difference_in_changes_between_members_as_percent_of_their_mean_size": 11.2}, "LAK against r²SCAN": {"on_each_member's_sign": {"agree": 5, "disagree": 0}, "on_each_pair's_order": {"agree": 10, "disagree": 0}, "mean_difference": -0.036, "mean_absolute_difference_as_percent_of_the_mean_size": 9.7, "mean_absolute_difference_in_changes_between_members_as_percent_of_their_mean_size": 8.7}, "HSE06 against r²SCAN": {"on_each_member's_sign": {"agree": 4, "disagree": 0}, "on_each_pair's_order": {"agree": 6, "disagree": 0}, "mean_difference": -0.006, "mean_absolute_difference_as_percent_of_the_mean_size": 3.0, "mean_absolute_difference_in_changes_between_members_as_percent_of_their_mean_size": 14.4}}}, {"quantity": "the electrons' optical mass, in free electron masses", "methods_and_checks": ["Plane-wave PAW calculations in VASP 6.6.1 (our patched build) of ordered supercells with the undoped lattice, on r²SCAN's structures (with rVV10 in a layered host), with no spin–orbit coupling. Our own script unfolds their bands onto the host's. The masses missed our check against measured plasma energies: for 10 pairs of host and dopant, HSE06's median error was 32%, and the meta-GGAs' 19 to 34%. In HSE06, Mo in In₂O₃ got no mass, and counts as a miss. P in Ge was within 1%, Sn in In₂O₃ about 10% too light, C in GaAs 45% too heavy, and Nb in SrTiO₃ 65% too light. Two labs' masses for Al in ZnO themselves differ by a factor of 1.8. Between two shapes of cell, for 120 donors and acceptors in r²SCAN, the dopant's effect on the Fermi level differed by a median of 0.006 eV (2% of its depth), and for one in ten by over 0.04 eV (9%). Its effect on the mass differed by under 4% of the mass for nine in ten."], "members": [{"member": "0.463% of the Ge sites (2.0×10²⁰ cm⁻³)", "note": "In r²SCAN and TASK the undoped host has a valley further into the gap than the edge that is followed.", "r²SCAN": 0.137, "TASK": 0.141, "LAK": 0.154}, {"member": "0.781% of the Ge sites (3.4×10²⁰ cm⁻³)", "note": "In HSE06, r²SCAN, TASK and LAK its effect on the Fermi level is uncertain. In HSE06, r²SCAN and TASK the undoped host has a valley further into the gap than the edge that is followed. In HSE06 and LAK it mixes so much with the band that its mass is rough.", "HSE06": 0.151, "r²SCAN": 0.147, "TASK": 0.154, "LAK": 0.166}, {"member": "1.56% of the Ge sites (6.8×10²⁰ cm⁻³)", "note": "In HSE06, r²SCAN and TASK the undoped host has a valley further into the gap than the edge that is followed.", "HSE06": 0.171, "r²SCAN": 0.174, "TASK": 0.172, "LAK": 0.187}, {"member": "1.85% of the Ge sites (8.1×10²⁰ cm⁻³)", "note": "In HSE06, r²SCAN, TASK and LAK its effect on the Fermi level is uncertain. In HSE06, r²SCAN and TASK the undoped host has a valley further into the gap than the edge that is followed.", "HSE06": 0.181, "r²SCAN": 0.182, "TASK": 0.177, "LAK": 0.196}, {"member": "3.12% of the Ge sites (1.4×10²¹ cm⁻³)", "note": "In HSE06, r²SCAN, TASK and LAK its effect on the Fermi level is uncertain. In HSE06, r²SCAN and TASK the undoped host has a valley further into the gap than the edge that is followed.", "HSE06": 0.204, "r²SCAN": 0.206, "TASK": 0.198, "LAK": 0.219}], "agreement": {"margin": 0.02, "all methods": {"on_each_member's_sign": {"agree": 5, "disagree": 0}, "on_each_pair's_order": {"agree": 7, "disagree": 0, "too_close_to_tell": 3}}, "TASK against r²SCAN": {"on_each_member's_sign": {"agree": 5, "disagree": 0}, "on_each_pair's_order": {"agree": 7, "disagree": 0, "too_close_to_tell": 3}, "mean_difference": -0.0008, "mean_absolute_difference_as_percent_of_the_mean_size": 3.1, "mean_absolute_difference_in_changes_between_members_as_percent_of_their_mean_size": 22.5}, "LAK against r²SCAN": {"on_each_member's_sign": {"agree": 5, "disagree": 0}, "on_each_pair's_order": {"agree": 8, "disagree": 0, "too_close_to_tell": 2}, "mean_difference": 0.0152, "mean_absolute_difference_as_percent_of_the_mean_size": 9.0, "mean_absolute_difference_in_changes_between_members_as_percent_of_their_mean_size": 9.2}, "HSE06 against r²SCAN": {"on_each_member's_sign": {"agree": 4, "disagree": 0}, "on_each_pair's_order": {"agree": 4, "disagree": 0, "too_close_to_tell": 2}, "mean_difference": -0.0005, "mean_absolute_difference_as_percent_of_the_mean_size": 1.4, "mean_absolute_difference_in_changes_between_members_as_percent_of_their_mean_size": 11.9}}}, {"quantity": "the electrons' optical mass over that of the undoped host's rigid bands with as many, less one, in %", "methods_and_checks": ["Plane-wave PAW calculations in VASP 6.6.1 (our patched build) of ordered supercells with the undoped lattice, on r²SCAN's structures (with rVV10 in a layered host), with no spin–orbit coupling. Our own script unfolds their bands onto the host's. Between two shapes of cell, for 120 donors and acceptors in r²SCAN, the dopant's effect on the Fermi level differed by a median of 0.006 eV (2% of its depth), and for one in ten by over 0.04 eV (9%). Its effect on the mass differed by under 4% of the mass for nine in ten."], "members": [{"member": "0.463% of the Ge sites (2.0×10²⁰ cm⁻³)", "note": "In r²SCAN and TASK the undoped host has a valley further into the gap than the edge that is followed.", "r²SCAN": 2.0, "TASK": 2.0, "LAK": 3.0}, {"member": "0.781% of the Ge sites (3.4×10²⁰ cm⁻³)", "note": "In HSE06, r²SCAN, TASK and LAK its effect on the Fermi level is uncertain. In HSE06, r²SCAN and TASK the undoped host has a valley further into the gap than the edge that is followed. In HSE06 and LAK it mixes so much with the band that its mass is rough.", "HSE06": 4.0, "r²SCAN": 2.0, "TASK": 4.0, "LAK": 6.0}, {"member": "1.56% of the Ge sites (6.8×10²⁰ cm⁻³)", "note": "In HSE06, r²SCAN and TASK the undoped host has a valley further into the gap than the edge that is followed.", "HSE06": 3.0, "r²SCAN": 5.0, "TASK": 4.0, "LAK": 5.0}, {"member": "1.85% of the Ge sites (8.1×10²⁰ cm⁻³)", "note": "In HSE06, r²SCAN, TASK and LAK its effect on the Fermi level is uncertain. In HSE06, r²SCAN and TASK the undoped host has a valley further into the gap than the edge that is followed.", "HSE06": 3.0, "r²SCAN": 4.0, "TASK": 4.0, "LAK": 5.0}, {"member": "3.12% of the Ge sites (1.4×10²¹ cm⁻³)", "note": "In HSE06, r²SCAN, TASK and LAK its effect on the Fermi level is uncertain. In HSE06, r²SCAN and TASK the undoped host has a valley further into the gap than the edge that is followed.", "HSE06": 1.0, "r²SCAN": 2.0, "TASK": 2.0, "LAK": 2.0}], "agreement": {"margin": 8.0, "all methods": {"on_each_member's_sign": {"agree": 0, "disagree": 0, "too_close_to_tell": 5}, "on_each_pair's_order": {"agree": 0, "disagree": 0, "too_close_to_tell": 10}}, "TASK against r²SCAN": {"on_each_member's_sign": {"agree": 0, "disagree": 0, "too_close_to_tell": 5}, "on_each_pair's_order": {"agree": 0, "disagree": 0, "too_close_to_tell": 10}, "mean_difference": 0.2, "mean_absolute_difference_as_percent_of_the_mean_size": null, "mean_absolute_difference_in_changes_between_members_as_percent_of_their_mean_size": null}, "LAK against r²SCAN": {"on_each_member's_sign": {"agree": 0, "disagree": 0, "too_close_to_tell": 5}, "on_each_pair's_order": {"agree": 0, "disagree": 0, "too_close_to_tell": 10}, "mean_difference": 1.2, "mean_absolute_difference_as_percent_of_the_mean_size": null, "mean_absolute_difference_in_changes_between_members_as_percent_of_their_mean_size": null}, "HSE06 against r²SCAN": {"on_each_member's_sign": {"agree": 0, "disagree": 0, "too_close_to_tell": 4}, "on_each_pair's_order": {"agree": 0, "disagree": 0, "too_close_to_tell": 6}, "mean_difference": -0.5, "mean_absolute_difference_as_percent_of_the_mean_size": null, "mean_absolute_difference_in_changes_between_members_as_percent_of_their_mean_size": null}}}, {"quantity": "the rise of the vertical absorption edge with electrons, at the undoped lattice, in eV", "methods_and_checks": ["Plane-wave PAW calculations in VASP 6.6.1 (our patched build) of ordered supercells with the undoped lattice, on r²SCAN's structures (with rVV10 in a layered host), with no spin–orbit coupling. Our own script unfolds their bands onto the host's. None of these functionals has the carriers' dynamical screening, which narrows a real doped crystal's gap, and only the hybrid has part of their exchange. The rise of the absorption edge, or of the Fermi level over the valence edge, missed our check: for 10 donors in oxides and GaN, HSE06's was always above the measured one, by a median of 0.24 eV, or 82%, and the meta-GGAs' by 0.23 to 0.29 eV. It had the right order in 39 of the 41 pairs of one lab's samples that differ by over 0.05 eV."], "members": [{"member": "0.463% of the Ge sites (2.0×10²⁰ cm⁻³)", "note": "In r²SCAN and TASK the undoped host has a valley further into the gap than the edge that is followed.", "r²SCAN": 0.254, "TASK": 0.258, "LAK": 0.135}, {"member": "0.781% of the Ge sites (3.4×10²⁰ cm⁻³)", "note": "In HSE06, r²SCAN, TASK and LAK its effect on the Fermi level is uncertain. In HSE06, r²SCAN and TASK the undoped host has a valley further into the gap than the edge that is followed. In HSE06 and LAK it mixes so much with the band that its mass is rough.", "HSE06": 0.278, "r²SCAN": 0.338, "TASK": 0.336, "LAK": 0.191}, {"member": "1.56% of the Ge sites (6.8×10²⁰ cm⁻³)", "note": "In HSE06, r²SCAN and TASK the undoped host has a valley further into the gap than the edge that is followed.", "HSE06": 0.379, "r²SCAN": 0.43, "TASK": 0.45, "LAK": 0.289}, {"member": "1.85% of the Ge sites (8.1×10²⁰ cm⁻³)", "note": "In HSE06, r²SCAN, TASK and LAK its effect on the Fermi level is uncertain. In HSE06, r²SCAN and TASK the undoped host has a valley further into the gap than the edge that is followed.", "HSE06": 0.423, "r²SCAN": 0.47, "TASK": 0.484, "LAK": 0.332}, {"member": "3.12% of the Ge sites (1.4×10²¹ cm⁻³)", "note": "In HSE06, r²SCAN, TASK and LAK its effect on the Fermi level is uncertain. In HSE06, r²SCAN and TASK the undoped host has a valley further into the gap than the edge that is followed.", "HSE06": 0.527, "r²SCAN": 0.575, "TASK": 0.612, "LAK": 0.429}], "agreement": {"margin": 0.03, "all methods": {"on_each_member's_sign": {"agree": 5, "disagree": 0}, "on_each_pair's_order": {"agree": 10, "disagree": 0}}, "TASK against r²SCAN": {"on_each_member's_sign": {"agree": 5, "disagree": 0}, "on_each_pair's_order": {"agree": 10, "disagree": 0}, "mean_difference": 0.0146, "mean_absolute_difference_as_percent_of_the_mean_size": 3.7, "mean_absolute_difference_in_changes_between_members_as_percent_of_their_mean_size": 12.1}, "LAK against r²SCAN": {"on_each_member's_sign": {"agree": 5, "disagree": 0}, "on_each_pair's_order": {"agree": 10, "disagree": 0}, "mean_difference": -0.138, "mean_absolute_difference_as_percent_of_the_mean_size": 33.4, "mean_absolute_difference_in_changes_between_members_as_percent_of_their_mean_size": 8.3}, "HSE06 against r²SCAN": {"on_each_member's_sign": {"agree": 4, "disagree": 0}, "on_each_pair's_order": {"agree": 6, "disagree": 0}, "mean_difference": -0.0515, "mean_absolute_difference_as_percent_of_the_mean_size": 11.4, "mean_absolute_difference_in_changes_between_members_as_percent_of_their_mean_size": 5.6}}}, {"quantity": "the change in the gap once the lattice is free, in eV", "methods_and_checks": ["Plane-wave PAW calculations in VASP 6.6.1 (our patched build) of ordered supercells with the undoped lattice, on r²SCAN's structures (with rVV10 in a layered host), with no spin–orbit coupling. Our own script unfolds their bands onto the host's. None of these functionals has the carriers' dynamical screening, which narrows a real doped crystal's gap, and only the hybrid has part of their exchange. The gap's narrowing by carriers missed our check: for Si in β-Ga₂O₃ and Zn in GaAs, HSE06 gave only about 12% of that inferred from measurements, and the meta-GGAs about 5%. It missed our check on the differences between one host's dopants. The array's shape matters. For 147 dopants in two shapes of cell, scaled to one concentration, r²SCAN's change of gap differed by a median of 0.012 eV (28% of it), and for one in ten by over 0.04 eV, or more than its own size. The edges are the host's own, at Γ and at L, and each is the mean of any states that the dopant splits, at one k-point of the cell. Its own states, a split-off one or another valley may lie further into the gap. To that is added the undoped host's change of gap, in r²SCAN, under the strain that would free the doped cell."], "members": [{"member": "0.781% of the Ge sites (3.4×10²⁰ cm⁻³)", "note": "In HSE06, r²SCAN, TASK and LAK its effect on the Fermi level is uncertain. In HSE06, r²SCAN and TASK the undoped host has a valley further into the gap than the edge that is followed. In HSE06 and LAK it mixes so much with the band that its mass is rough.", "HSE06": -0.041, "r²SCAN": -0.029, "TASK": -0.035, "LAK": -0.033}, {"member": "1.56% of the Ge sites (6.8×10²⁰ cm⁻³)", "note": "In HSE06, r²SCAN and TASK the undoped host has a valley further into the gap than the edge that is followed.", "HSE06": -0.052, "r²SCAN": -0.032, "TASK": -0.04, "LAK": -0.038}, {"member": "1.85% of the Ge sites (8.1×10²⁰ cm⁻³)", "note": "In HSE06, r²SCAN, TASK and LAK its effect on the Fermi level is uncertain. In HSE06, r²SCAN and TASK the undoped host has a valley further into the gap than the edge that is followed.", "HSE06": -0.107, "r²SCAN": -0.074, "TASK": -0.088, "LAK": -0.085}, {"member": "3.12% of the Ge sites (1.4×10²¹ cm⁻³)", "note": "In HSE06, r²SCAN, TASK and LAK its effect on the Fermi level is uncertain. In HSE06, r²SCAN and TASK the undoped host has a valley further into the gap than the edge that is followed.", "HSE06": -0.055, "r²SCAN": -0.041, "TASK": -0.054, "LAK": -0.05}], "agreement": {"margin": 0.01, "all methods": {"on_each_member's_sign": {"agree": 4, "disagree": 0}, "on_each_pair's_order": {"agree": 4, "disagree": 0, "too_close_to_tell": 2}}, "r²SCAN against HSE06": {"on_each_member's_sign": {"agree": 4, "disagree": 0}, "on_each_pair's_order": {"agree": 4, "disagree": 0, "too_close_to_tell": 2}, "mean_difference": 0.0198, "mean_absolute_difference_as_percent_of_the_mean_size": 31.0, "mean_absolute_difference_in_changes_between_members_as_percent_of_their_mean_size": 34.3}, "TASK against HSE06": {"on_each_member's_sign": {"agree": 4, "disagree": 0}, "on_each_pair's_order": {"agree": 4, "disagree": 0, "too_close_to_tell": 2}, "mean_difference": 0.0095, "mean_absolute_difference_as_percent_of_the_mean_size": 14.9, "mean_absolute_difference_in_changes_between_members_as_percent_of_their_mean_size": 29.9}, "LAK against HSE06": {"on_each_member's_sign": {"agree": 4, "disagree": 0}, "on_each_pair's_order": {"agree": 4, "disagree": 0, "too_close_to_tell": 2}, "mean_difference": 0.0122, "mean_absolute_difference_as_percent_of_the_mean_size": 19.2, "mean_absolute_difference_in_changes_between_members_as_percent_of_their_mean_size": 28.4}}}, {"quantity": "the lattice's mean linear strain over the dopants' density, in Å³", "methods_and_checks": ["r²SCAN in VASP 6.6.1 (our patched build): the stress of an ordered supercell, relaxed at the undoped lattice, over the host's stiffness. Against measured lattices, for 17 dopants in Si, Ge, diamond, GaAs, GaSb and two oxides, the median error in the strain over the dopants' density was 0.25 Å³, or 9%, with every sign right, which passed our check. In those oxides, Nb's in SrTiO₃ was 1% too large, and Sn's in In₂O₃ 37% too small. It has no layered host. "], "members": [{"member": "0.781% of the Ge sites (3.4×10²⁰ cm⁻³)", "note": "In HSE06, r²SCAN, TASK and LAK its effect on the Fermi level is uncertain. In HSE06, r²SCAN and TASK the undoped host has a valley further into the gap than the edge that is followed. In HSE06 and LAK it mixes so much with the band that its mass is rough.", "r²SCAN": 1.09}, {"member": "1.56% of the Ge sites (6.8×10²⁰ cm⁻³)", "note": "In HSE06, r²SCAN and TASK the undoped host has a valley further into the gap than the edge that is followed.", "r²SCAN": 0.89}, {"member": "1.85% of the Ge sites (8.1×10²⁰ cm⁻³)", "note": "In HSE06, r²SCAN, TASK and LAK its effect on the Fermi level is uncertain. In HSE06, r²SCAN and TASK the undoped host has a valley further into the gap than the edge that is followed.", "r²SCAN": 0.77}, {"member": "3.12% of the Ge sites (1.4×10²¹ cm⁻³)", "note": "In HSE06, r²SCAN, TASK and LAK its effect on the Fermi level is uncertain. In HSE06, r²SCAN and TASK the undoped host has a valley further into the gap than the edge that is followed.", "r²SCAN": 0.5}]}]}